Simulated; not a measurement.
{"formula": "Ni9InGa2", "space_group": "P4/mmm", "property": "Bader charges", "method": {"name": "r²SCAN, with Bader's analysis of the density", "program": "our DFT code", "known_error": "In our tests on over 100 crystals, our DFT code's and VASP's mean charges of an element differed by 0.01 e in the median, and by about 0.3 e at most, in perchlorates, where our DFT code's match a calculation with all the electrons."}, "notes": ["Sites are numbered by element in the order of the structure's list, and are given only where an element's atoms differ by 0.05 e or more.", "A Bader charge is not an oxidation state: in a salt it's usually smaller, and in an alloy it also counts how the atoms share the space.", "Our own script averages the atoms' charges, and gives any maximum of the density on a bond between two like atoms of a non-metal or metalloid to those atoms.", "Electrons between the atoms, as in an electride, count as an atom's unless the density has a maximum there.", "The remaining notes are on the crystal's structure and ground state.", "r²SCAN can give a metal moments that are too large, or that the real one lacks, and can choose the wrong order."], "structure": {"cell": {"a": 3.603, "c": 10.728}, "sites": [["Ni", "1a", 0, 0, 0], ["Ni", "2e", 0, 0.5, 0.5], ["Ni", "2g", 0, 0, 0.3388], ["Ni", "4i", 0, 0.5, 0.1792], ["In", "1c", 0.5, 0.5, 0], ["Ga", "2h", 0.5, 0.5, 0.3386]], "relaxed_in": "r²SCAN", "starting_structure": "a calculated one from the Alexandria database"}, "values": {"mean_charges_e": {"Ni": -0.16, "In": 0.55, "Ga": 0.45}, "charges_of_unlike_sites_e": {"Ni1": -0.21, "Ni2": -0.16, "Ni3": -0.13, "Ni4": -0.16}, "mean_basin_volumes_Å3": {"Ni": 11.5, "In": 13.9, "Ga": 11.0}}, "ground_state": {"method": "r²SCAN", "program": "our DFT code", "energy_above_hull_meV_per_atom": 28, "magnetic_order": "ferromagnetic"}, "run_times": {"this_property": ["Our DFT code, r²SCAN single point with Bader charges (12 atoms, 588 k-points, spin-polarised): 42 s on 16 vCPUs (Intel Xeon)."]}}